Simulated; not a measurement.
{"fragment": "RuO3(OH)", "formula": "RuHO4", "face": "Ru(10-11)", "about": "Part of a network of reactions for the thermal atomic layer deposition of Ru on itself. The slab was cut from the crystal at rev-vdW-DF2's lattice (a = 2.711, c = 4.276 Å), and is 6.5 Å thick, with its lowest 50% of atoms held. In rev-vdW-DF2 its surface energy is 10% above that of the lowest face that was tried, (0001). In rev-vdW-DF2's tests of this slab with Cl, CO and an adatom, a finer k-mesh than the energies' moved an energy of adsorption by up to 0.02 eV (1.0%), a wider cell (where the site was the same) by 0.008 eV (0.4%), and more held layers by 0.09 eV (4.8%), where the percentages are of those energies' mean size.", "method": "Plane-wave PAW DFT. rev-vdW-DF2 made the structures and vibrations, from starts that learned potentials proposed, and r²SCAN+rVV10, optB88-vdW and RPBE are single points on those structures. optB88-vdW is close kin to rev-vdW-DF2, so their agreement shows little, and RPBE has no dispersion, so it binds large fragments too weakly. A star marks what is adsorbed. Each fragment is alone in its cell on a clean face, where a film that grows is crowded and rough. Energies are electronic, with no zero-point energy unless they say so. The slab is Ru56, with its lowest 28 atoms held, in a cell of 0.93 nm² by 22.5 Å, with a dipole correction. Its k-mesh is 2×2 shifted for structures and 3×3 for energies, which are extrapolated from a Gaussian smearing of 0.2 eV. Each energy had a search for lower electronic states. rev-vdW-DF2's also tested for a magnet, and the other methods have spin only where it found one. Free molecules and solids were relaxed in rev-vdW-DF2 too, in cells and meshes of their own, and each method has one cutoff for them and the slab. Atoms count as bonded within 1.22 times the sum of their covalent radii plus 0.1 Å, and hollows of different stacking aren't told apart. Wavenumbers are with the slab held still, so by the reduced mass the stretch of a bond to one of its atoms is too low, by up to about half where that atom is much the lighter.", "search": "The learned potential PET-MAD relaxed 112 starts, which were made by docking it at random sites. It then tried 96 changes to the lowest. Another learned potential relaxed 144 more starts. DFT relaxed 5 of the proposed structures.", "known_errors": ["Against 9 binding energies of H, O and small molecules on Ru, Rh and Ir, derived from measurements, the mean absolute error was 0.33 eV (29% of the mean size) in rev-vdW-DF2, 0.49 (43%) in r²SCAN+rVV10, 0.33 (29%) in optB88-vdW and 0.29 (25%) in RPBE. In rev-vdW-DF2, all of them were too strong. RPBE's error is mostly that of NH₃ and two alkanes, which it binds too weakly or not at all. In rev-vdW-DF2, 7 differences between them of over 0.2 eV (0.61 on average) were 25% off, and 100% had the right sign. So rev-vdW-DF2 missed our pass mark (0.2 eV and 25%, with differences under 50% off and 85% right in sign). Trends between faces are barely tested. No measured case had a halogen, a precursor or a large ligand, or was on Mo or a compound.", "In all 26 whole reactions that were checked against tabulated enthalpies (of metal halides, carbonyls and RuO₄), all four methods put the way from the gaseous precursor to the film too far uphill, by a mean 1.6 to 1.9 eV a molecule (47% to 57% of the mean size). Their spread doesn't show this error, and how it's shared among the steps is unknown.", "A random 75 early fragments were searched again, about three times as hard and from another seed. In rev-vdW-DF2 that found a state over 0.1 eV lower (3% of a mean formation energy) in 6 of them, by at most 0.8 eV. The larger ones among them had had about 50 to 65 starts on PET-MAD, where later ones have 112."], "first_starts_that_became_something_else_on_PET-MAD": {"RuO2(OH)* + O*": 31, "RuO3* + OH*": 7, "RuO(OH)* + 2 O*": 3, "RuO2* + OH* + O*": 3, "others": 1}, "formation_energy_eV": {"reaction": "Ru(solid) + 4 H2O(g) → RuO3(OH)* + 3.5 H2(g)", "rev-vdW-DF2": -0.26, "r²SCAN+rVV10": -0.44, "optB88-vdW": -0.55, "RPBE": 1.26, "range": "1.81 eV, 288% of their mean size (0.29 eV without RPBE)", "signs": "differ, but only by RPBE's"}, "in_rev-vdW-DF2": {"bonded": "Ru to 4 Ru; O to 1 Ru (×2); O to 3 Ru; O to 2 Ru", "bonds_to_the_slab_Å": {"Ru1–Ru(s)": [2.55, 2.65, 2.8, 2.85], "O2–Ru(s)": [2.1], "O4–Ru(s)": [1.86], "O5–Ru(s)": [2.02, 2.08, 2.12], "O6–Ru(s)": [1.98, 2.13]}, "own_bonds_Å": {"Ru1–O2": 2.04, "O2–H3": 0.98, "Ru1–O4": 1.89, "Ru1–O6": 2.08}, "bader_charge_e": -2.01, "bader_charges_e": {"Ru1": 0.97, "O2": -1.01, "H3": 0.56, "O4": -0.77, "O5": -0.89, "O6": -0.88}, "work_function_eV": {"clean": 5.2, "with_it": 5.13}, "d_band_centre_of_the_bonded_atoms_when_clean_eV": -1.38, "largest_move_of_a_slab_atom_Å": 0.25, "wavenumbers_cm-1": "87 95 156 195 233 246 269 296 327 361 475 483 508 520 559 682 811 3566", "poses_and_their_eV_above_it_on_the_structures_mesh": [["Ru to 4 Ru; O to 1 Ru (×2); O to 3 Ru; O to 2 Ru", 0.0], ["Ru to 2 Ru; O to 1 Ru; O to 2 Ru (×2); O to 3 Ru", 0.06], ["Ru to 4 Ru; O to 1 Ru (×3); O to 2 Ru", 0.07], ["Ru to 3 Ru; O to 2 Ru (×4)", 0.07]], "structure_Å": "Ru1 0.00 0.00 1.73; O2 -1.46 -1.35 2.19; H3 -2.19 -0.89 2.66; O4 -1.30 1.35 1.99; O5 1.94 -1.35 1.31; O6 1.65 1.23 1.40; Ru(s) 0.72 1.50 -0.33; Ru(s) 0.75 -1.33 -0.32; Ru(s) -1.91 1.51 0.24; Ru(s) -1.88 -1.33 0.13; Ru(s) 2.94 0.10 0.14; Ru(s) 2.97 -2.63 0.04"}, "run_times": ["a search for a fragment's poses with the learned potential PET-MAD (62 atoms): 348 s on 16 vCPUs (Intel Xeon).", "relaxations with a learned potential, and not DFT (62 atoms): 20 s on one shared H100.", "rev-vdW-DF2 relaxation of a slab, 6 runs (56 to 62 atoms): 27 to 309 s each on 16 vCPUs (AMD EPYC, Intel Xeon).", "rev-vdW-DF2 single point on a slab, with a search for lower electronic states, 4 runs (56 to 62 atoms): 19 to 415 s each on 16 vCPUs (AMD EPYC, Intel Xeon).", "r²SCAN+rVV10 single point on a slab, with a search for lower electronic states, 2 runs (56 to 62 atoms): 114 to 134 s each on 16 vCPUs (AMD EPYC, Intel Xeon).", "optB88-vdW single point on a slab, with a search for lower electronic states, 2 runs (56 to 62 atoms): 45 to 172 s each on 16 vCPUs (AMD EPYC, Intel Xeon).", "RPBE single point on a slab, with a search for lower electronic states, 2 runs (56 to 62 atoms): 65 to 138 s each on 16 vCPUs (Intel Xeon).", "rev-vdW-DF2 force constants of an adsorbate by finite differences in the DFT code (62 atoms): 1,563 s on 16 vCPUs (Intel Xeon)."]}